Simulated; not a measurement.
{"formula": "C14H2F10N2O2", "space_group": "P2_1/c", "property": "orbital make-up of the electronic states", "method": {"name": "r²SCAN+rVV10, with Löwdin's projections of the states", "program": "our DFT code", "known_error": "In our tests on 61 crystals, our DFT code and VASP agreed within 0.05 eV on a centre and 1 point on a share nine times in ten, but another choice of orbitals often changes a share by 10 to 60% of itself, and typically moves a centre by 0.1 eV, or by 0.3 for an early metal's d and 0.7 for a metal's p."}, "notes": ["Our DFT code projects the states on free atoms' orbitals, made orthogonal by Löwdin's method, and our own script averages over energy, so counts and shares are approximate.", "A shell's centre is the mean energy of the middle 80% of its filled states, over all its element's atoms, and its marks are the means around their 10% and 90% points. Its count includes its share of the bonds, so a formally empty shell has one too.", "Energies are from the valence-band top, and states are counted down to −12 eV. A shell may have gaps between its marks, so its centre is a mean and needn't be a level. Weight in a distant band can pull a mark far out, and the centre too.", "The shares of the highest filled and the lowest empty state are means over any states that are degenerate with them. Those within 0.3 eV can differ, since a flatter band nearby can outweigh that state.", "The rest of the states lies in shells that aren't named, such as most elements' outer s, or in no orbital, as between the atoms.", "The remaining notes are on the crystal's structure and ground state.", "In a crystal of molecules, the gap in r²SCAN+rVV10 was typically 35 to 45% narrower than by G₀W₀ in our tests."], "caution": "Some of these results are doubtful; see the notes after them.", "values": {"filled_shells": {"C 2p": {"electrons_per_atom": 2.2, "centre_eV": -5.88, "lower_mark_eV": -10.3, "upper_mark_eV": -0.4}, "H 1s": {"electrons_per_atom": 0.5, "centre_eV": -8.35, "lower_mark_eV": -10.2, "upper_mark_eV": -4.6}, "O 2p": {"electrons_per_atom": 4.6, "centre_eV": -3.27, "lower_mark_eV": -6.8, "upper_mark_eV": -0.4}, "N 2p": {"electrons_per_atom": 3.7, "centre_eV": -5.8, "lower_mark_eV": -10.2, "upper_mark_eV": -0.9}, "F 2p": {"electrons_per_atom": 5.2, "centre_eV": -6.1, "lower_mark_eV": -9.3, "upper_mark_eV": -3.3}}, "shares_within_0.3_eV_of_the_valence_band_top_percent": {"C 2p": 55, "O 2p": 16, "F 2p": 14, "N 2p": 14, "the rest": 2}, "shares_within_0.3_eV_of_the_conduction_band_bottom_percent": {"C 2p": 55, "O 2p": 26, "N 2p": 12, "F 2p": 3, "the rest": 4}, "shares_of_the_highest_filled_state_percent": {"C 2p": 43, "O 2p": 32, "F 2p": 12, "N 2p": 10, "the rest": 2}, "shares_of_the_lowest_empty_state_percent": {"C 2p": 54, "O 2p": 26, "N 2p": 12, "F 2p": 2, "the rest": 6}}, "structure": {"cell": {"a": 10.639, "b": 4.975, "c": 13.972, "beta": 117.35}, "sites": [["C", "4e", 0.0435, 0.0471, 0.4722], ["C", "4e", 0.184, 0.7174, 0.3167], ["C", "4e", 0.1971, 0.6177, 0.9015], ["C", "4e", 0.2682, 0.7495, 0.7661], ["C", "4e", 0.3002, 0.083, 0.4345], ["C", "4e", 0.3651, 0.5405, 0.7965], ["C", "4e", 0.3812, 0.1251, 0.3813], ["H", "4e", 0.0854, 0.6507, 0.462], ["O", "4e", 0.0489, 0.2166, 0.9507], ["N", "4e", 0.1098, 0.6572, 0.9504], ["F", "4e", 0.0863, 0.5244, 0.2814], ["F", "4e", 0.2561, 0.5821, 0.1882], ["F", "4e", 0.3275, 0.2331, 0.5208], ["F", "4e", 0.4429, -0.0018, 0.2461], ["F", "4e", 0.4782, 0.1807, 0.9138]], "relaxed_in": "r²SCAN+rVV10", "starting_structure": "a measured one from the Crystallography Open Database"}, "ground_state": {"method": "r²SCAN+rVV10", "program": "our DFT code", "energy_above_hull_meV_per_atom": 290, "magnetic_order": "none"}, "notes_on_the_results": {"notes": ["What a shell has below the lowest energy that is counted, as in the 2s bands of N, O and F, is left out, so its count can be short. That limit may run through a band here, so the marks and centres of C 2p, H 1s and N 2p may depend on it.", "The remaining notes are on the crystal's structure and ground state.", "Its volume ends 9% smaller than in the measured structure from which it began. The calculation leaves out thermal and zero-point expansion."]}, "run_times": {"this_property": ["Our DFT code, r²SCAN+rVV10 single point with density of states (60 atoms, 45 k-points, 330-point k-mesh for the density of states): 3.8 min on 16 vCPUs (Intel Xeon)."]}}